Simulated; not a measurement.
{"formula": "La2Nb2O5Se2", "space_group": "I4/mmm", "property": "orbital make-up of the electronic states", "method": {"name": "r²SCAN, with Löwdin's projections of the states", "program": "our DFT code", "known_error": "In our tests on 61 crystals, our DFT code and VASP agreed within 0.05 eV on a centre and 1 point on a share nine times in ten, but another choice of orbitals often changes a share by 10 to 60% of itself, and typically moves a centre by 0.1 eV, or by 0.3 for an early metal's d and 0.7 for a metal's p."}, "notes": ["Our DFT code projects the states on free atoms' orbitals, made orthogonal by Löwdin's method, and our own script averages over energy, so counts and shares are approximate.", "A shell's centre is the mean energy of the middle 80% of its filled states, over all its element's atoms, and its marks are the means around their 10% and 90% points. Its count includes its share of the bonds, so a formally empty shell has one too.", "What a shell has below the lowest energy that is counted, as in the 2s bands of N, O and F, is left out, so its count can be short.", "Energies are from the Fermi level, and states are counted down to −12 eV. A shell may have gaps between its marks, so its centre is a mean and needn't be a level. Weight in a distant band can pull a mark far out, and the centre too.", "Densities of states are of both spins, and are converged to about 5%, except beside narrow peaks and in dips. Those at the Fermi level are averaged over about 0.1 eV, so beside a steep edge they take in its tail.", "The rest of the states lies in shells that aren't named, such as most elements' outer s, or in no orbital, as between the atoms. Most metals' empty p shells aren't projected on, so their neighbours' counts and shares take in part of that weight.", "The d shell of La is wide enough to take in part of the neighbours' states, so its weight in the filled states and at the Fermi level can be too high.", "The f shell of La is empty in the free atom, so its count is mixed in from other states, and its weight in the filled states and at the Fermi level depends much on the projection.", "These states are calculated without spin–orbit coupling, which would split Se 4p.", "The remaining notes are on the crystal's structure and ground state.", "Without a U, r²SCAN can turn an insulating oxide or halide with moments into a metal.", "r²SCAN can give a metal moments that are too large, or that the real one lacks, and can choose the wrong order."], "caution": "The crystal's structure or ground state is in some doubt; see the notes after the results.", "values": {"filled_shells": {"La 5d": {"electrons_per_atom": 1.4, "centre_eV": -4.78, "lower_mark_eV": -6.7, "upper_mark_eV": -2.8}, "La 4f": {"electrons_per_atom": 0.2, "centre_eV": -3.71, "lower_mark_eV": -6.1, "upper_mark_eV": -1.0}, "Nb 4d": {"electrons_per_atom": 2.9, "centre_eV": -5.09, "lower_mark_eV": -7.7, "upper_mark_eV": -0.3}, "O 2p": {"electrons_per_atom": 4.8, "centre_eV": -5.84, "lower_mark_eV": -7.5, "upper_mark_eV": -4.2}, "Se 4p": {"electrons_per_atom": 4.6, "centre_eV": -3.57, "lower_mark_eV": -5.2, "upper_mark_eV": -2.7}}, "states_at_the_fermi_level_per_eV_per_atom": 0.19, "mean_states_per_eV_per_atom_in_ranges_from_the_fermi_level": {"−1.5 to 0 eV": 0.12, "−0.3 to 0 eV": 0.2, "0 to 0.3 eV": 0.22, "0 to 1.5 eV": 0.51}, "shares_at_the_fermi_level_percent": {"Nb 4d": 75, "O 2p": 12, "La 5d": 5, "La 4f": 4, "Se 4p": 1, "the rest": 2}, "states_at_the_fermi_level_per_eV_per_atom_of_its_element": {"La 5d": 0.05, "La 4f": 0.046, "Nb 4d": 0.79, "O 2p": 0.052, "Se 4p": 0.014}}, "structure": {"cell": {"a": 4.095, "c": 23.597}, "sites": [["La", "4e", 0, 0, 0.3416], ["Nb", "4e", 0, 0, 0.0799], ["O", "2a", 0, 0, 0], ["O", "8g", 0, 0.5, 0.0922], ["Se", "4e", 0, 0, 0.2013]], "relaxed_in": "r²SCAN", "starting_structure": "a calculated one from the Alexandria database"}, "ground_state": {"method": "r²SCAN", "program": "our DFT code", "energy_above_hull_meV_per_atom": 94, "magnetic_order": "ferromagnetic", "kind_of_order_is_decided_in_this_method": false}, "notes_on_the_results": {"notes": ["Within 1.5 eV of the Fermi level the density of states, per eV and atom and averaged over about 0.1 eV, is highest (0.76) at +1.20 eV. Unaveraged, it is under 0.002, as in a gap or a very light band, from about −2.05 to −1.25 eV.", "The remaining notes are on the crystal's structure and ground state.", "The magnetic order is undecided, since the lowest states are too close to rank with confidence."]}, "run_times": {"this_property": ["Our DFT code, r²SCAN single point with density of states, 2 runs (11 atoms, 16×16×16 k-mesh for the density of states, spin-polarised): 68 s (9×9×9 k-mesh) and 1.8 min (13×13×13 k-mesh) on 16 vCPUs (AMD EPYC)."]}}